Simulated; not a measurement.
{"formula": "UFe4P12", "space_group": "Im-3", "property": "surface energy and band edges", "of": {"face": "(1 1 0)", "terminations": ["2 P, with Fe2P2 at 0.82 Å beneath it as cut", "P, with 2 P at 0.26 Å beneath it as cut"]}, "method": {"name": "r²SCAN on a slab", "program": "dft", "known_error": "Magnets with a gap are untested, and on ten faces of other crystals ionisation energies were on average 0.8 eV too low in r²SCAN and 0.4 eV off in HSE06, and up to 1.7 and 1.1 too low."}, "notes": ["The slab was started in the crystal's magnetic order, and no other was tried at the face.", "Its f electrons can settle in other orbitals than the crystal's, which isn't checked directly. In our tests that moved a metal's surface energy by about 0.1 J/m², and made an oxide's far too high.", "The band edges given are the crystal's own.", "Broken P–P bonds may be left dangling, and a face that rebonds can have a far lower energy and other band edges.", "The surface stress is rough: in our test on one face of a metal, it went from 0.8 to 1.9 N/m with the mesh and the thickness.", "The moments are sizes, for each element's outermost atoms, however deep those lie. Each is within a sphere whose radius is about 0.4 of its atom's shortest bond, so a change in that bond at the face changes the value by that alone.", "The slab's two sides differ, so its energy and stress are their means, and any pair of numbers is in the order of the terminations.", "The slab's atoms weren't shaken in DFT, so any distortion that orders the orbitals at the face may have been missed. In our tests with a U on six faces whose ions have a choice of orbitals, shaking lowered two surface energies, by 12 and 23%.", "The slab is bare and stoichiometric. A learned potential (PET-OMat) chose its cut and starting positions, from which r²SCAN relaxed it, with its middle held. A reconstruction may have been missed.", "The remaining notes are on the crystal's structure and ground state.", "A partly filled 5f shell has several states in r²SCAN, and a calculation can end in one that is up to 0.1 eV per atom above the lowest, with another gap and another ranking of the magnetic orders.", "The ground state's moments on uranium are the spins alone, without the orbital moments that spin–orbit coupling brings. The real moments on uranium, and their order, may be quite different, or they may vanish.", "r²SCAN can choose the wrong magnetic order, or give one to a crystal that really has none."], "caution": "Some of these results are doubtful; see the notes after them.", "structure": {"cell": {"a": 7.746}, "sites": [["U", "2a", 0, 0, 0], ["Fe", "8c", 0.25, 0.25, 0.25], ["P", "24g", 0, 0.1511, 0.35]], "relaxed_in": "r²SCAN", "starting_structure": "a calculated one from the Materials Project", "slab": {"atoms": 68, "thickness_A": 21.9, "surface_cell": {"a": 6.71, "b": 6.71, "gamma": 109.4}}}, "values": {"mean_surface_energy_J_per_m2": 1.8, "ionisation_energy_eV": [5.15, 4.9], "electron_affinity_eV": [4.77, 4.51], "work_function_eV": [5.01, 4.76], "mean_tensile_surface_stress_averaged_over_directions_N_per_m": -0.1, "outer_atoms_move_out_from_slab_middle_A": [{"P": -0.11}, {"P": -0.23}], "moment_within_spheres_of_topmost_atoms_μB": [{"U": 1.98}, {"U": 2.27}], "their_moment_within_spheres_in_the_crystal_μB": [{"U": 1.91}, {"U": 1.91}]}, "ground_state": {"method": "r²SCAN", "program": "dft", "energy_above_hull_meV_per_atom": 0, "magnetic_order": "ferromagnetic", "kind_of_order_is_decided_in_this_method": false}, "notes_on_the_results": {"notes": ["Those differ slightly, which adds to the error of any difference between the runs, and can by itself fail a check.", "The slab has no gap. That may be because its faces have states of their own or charge passes between them, but also because its d or f electrons have filled other orbitals than in the crystal, so all its values are doubtful.", "A calculation of the band edges in HSE06 failed, since the slab's spins changed in one of its runs.", "The cut breaks 9.4 Fe–P (2.22 Å), 7.1 U–P (2.95 to 2.96 Å) and 4.7 P–P (2.32 to 2.33 Å) bonds per nm², besides 4.7 U–Fe (3.35 Å) contacts, for the two new faces together.", "The values leave out spin–orbit coupling, which takes the crystal's gap from 0.38 to 0.35 eV, and can move both band edges.", "Another cut of this face gives 1.69 J/m².", "Another cut of this face gives 1.82 J/m², as the mean of its two sides.", "The remaining notes are on the crystal's structure and ground state.", "In r²SCAN, a gap as narrow as this crystal's is often half the real one, or less."]}, "run_times": {"this_property": ["The learned potential PET-OMat, first guess at the structure, which DFT may not use (34 atoms): 9 s on 4 vCPUs (Intel Xeon).", "The learned potential PET-OMat, screening and relaxations of candidate slabs, 5 runs: from 8 s (at most 96 atoms) to 5.2 min (at most 96 atoms, 2 faces) on 16 vCPUs, summing to 12 min.", "r²SCAN single point, 29 runs (spin-polarised): from 20 s (34 atoms, 81 k-points) to 43 min (170 atoms, 16 k-points, cell with vacuum) on 16 vCPUs, summing to 3.5 h.", "r²SCAN single point, 7 runs (spin-polarised, cell with vacuum): from 7.7 min (170 atoms, 25 k-points) to 53 min (170 atoms, 49 k-points) on 32 vCPUs, summing to 3.6 h.", "r²SCAN relaxation in a fixed cell, 12 runs (spin-polarised, cell with vacuum): from 74 s (34 atoms, 16 k-points, 6 steps) to 36 min (136 atoms, 8 k-points, 21 steps) on 16 vCPUs, summing to 2.0 h.", "r²SCAN relaxation in a fixed cell, 3 runs (spin-polarised, cell with vacuum): from 9.8 min (136 atoms, 18 k-points, 7 steps) to 66 min (170 atoms, 15 k-points, 9 steps) on 32 vCPUs, summing to 1.8 h.", "r²SCAN relaxation in a fixed cell (102 atoms, 16 k-points, spin-polarised, cell with vacuum, 4 steps): 53 min on 32 vCPUs (AMD EPYC).", "r²SCAN single point (102 atoms, 25 k-points, spin-polarised, cell with vacuum): 68 min on 32 vCPUs (Intel Xeon).", "r²SCAN relaxation in a fixed cell, with its SCF unconverged, 2 runs (170 atoms, 16 k-points, spin-polarised, cell with vacuum): 5.7 to 14 h each on 32 vCPUs (Intel Xeon).", "r²SCAN relaxation in a fixed cell, out of memory (170 atoms, 16 k-points, spin-polarised, cell with vacuum): 9 s on 32 vCPUs (Intel Xeon).", "HSE06 single point with band energies, 2 runs (17 atoms, 3×3×3 k-mesh, bands at 4 k-points, spin-polarised): 1.7 to 4.6 min each on 16 vCPUs (AMD EPYC).", "PBEsol+U single point, 2 runs (17 atoms, 16 k-points, spin-polarised): 14 to 17 s each on 4 vCPUs (AMD EPYC).", "PBEsol+U search for the lowest filling of the orbitals (17 atoms, 16 k-points, spin-polarised, light settings): 71 s on 4 vCPUs (AMD EPYC).", "r²SCAN single point with band energies (17 atoms, 3×3×3 k-mesh, bands at 1 k-point, spin-polarised): 20 s on 4 vCPUs (Intel Xeon).", "r²SCAN single point with band energies, 2 runs (spin-polarised): 12 s (17 atoms, 100 k-points, bands at 1 k-point) and 24 min (136 atoms, 15 k-points, bands at 17 k-points, cell with vacuum) on 16 vCPUs.", "HSE06 single point, with its SCF unconverged (34 atoms, 9 k-points, spin-polarised, cell with vacuum): 2.4 min on 16 vCPUs (AMD EPYC).", "HSE06 single point, with its SCF unconverged, 6 runs (spin-polarised, cell with vacuum): from 11 min (68 atoms, 6 k-points) to 88 min (102 atoms, 9 k-points) on 32 vCPUs, summing to 3.8 h.", "HSE06 single point (34 atoms, 9 k-points, spin-polarised, cell with vacuum): 2.3 h on 16 vCPUs (AMD EPYC).", "HSE06 single point, unfinished, 2 runs (68 atoms, 6 k-points, spin-polarised, cell with vacuum): 6.3 h each on 32 vCPUs (Intel Xeon).", "Together these used 1532 vCPU-hours.", "These runs were for 6 cuts of its faces together."]}}